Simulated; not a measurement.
{"formula": "Mg2VO3", "space_group": "Immm", "property": "dielectric response", "method": {"name": "r²SCAN+U (U = 1 eV on V) finite displacements for the vibrations and the Born charges, by forces and Berry phases, and HSE06 perturbation theory for the electronic permittivity, at 0 K, in its magnetic order and averaged over that order's domains", "program": "dft", "known_error": "In our tests of this method on magnetic insulators in which HSE06 gave a value, most of them with a U, the electronic permittivity was typically 5% from the measured one (12 crystals, whose mean errors reached 10%), and the static one typically 7% (15, many measured at room temperature, whose mean errors reached 21%)."}, "notes": ["Perturbation theory here doesn't take r²SCAN with spin, so the electronic permittivity is HSE06's, on the same structure.", "The indices and the reflectance, at normal incidence, hold well below the gap and above the vibrations, and the polarisability is by Clausius and Mossotti's relation. A single permittivity is a mean over directions, and the single index and the reflectance follow from the mean electronic permittivity. The principal indices are listed lowest first, and the birefringence is their spread.", "Tensors have x along a and y in the plane of a and b, and a Born tensor is that of the atom at its site's listed position, with a row for each direction of the field. An element's sites are numbered in the structure's order.", "The listed frequencies are harmonic, at Γ and transverse, with each degenerate set given once. Stability away from Γ wasn't calculated.", "The remaining notes are on the crystal's structure and ground state.", "In our tests on oxides, the gap in r²SCAN with a U missed measured ones by 0.5 eV on average, and was about as often too wide as too narrow.", "r²SCAN+U can choose the wrong magnetic order, or give one to a crystal that really has none."], "caution": "The crystal's structure or ground state is in some doubt; see the notes after the results.", "values": {"static_permittivity": 9.31, "electronic_permittivity": 3.69, "ionic_permittivity": 5.62, "refractive_index": 1.92, "principal_refractive_indices": [1.87, 1.921, 1.969], "birefringence": 0.1, "reflectance_below_the_gap": 0.099, "electronic_polarisability_Å3_per_formula_unit": 6.48, "static_permittivity_tensor": [[9.08, 0, 0], [0, 9.92, 0], [0, 0, 8.92]], "electronic_permittivity_tensor": [[3.88, 0, 0], [0, 3.69, 0], [0, 0, 3.5]], "born_charges_e": [{"site": "Mg", "mean": 2.1, "tensor": [[2.03, 0, 0], [0, 2.09, 0], [0, 0, 2.18]]}, {"site": "V", "mean": 1.75, "tensor": [[1.8, 0, 0], [0, 1.79, 0], [0, 0, 1.65]]}, {"site": "O1", "mean": -1.99, "tensor": [[-1.63, 0, 0], [0, -2.69, 0], [0, 0, -1.66]]}, {"site": "O2", "mean": -1.98, "tensor": [[-2.12, 0, 0], [0, -1.65, 0], [0, 0, -2.17]]}], "infrared_active_frequencies_cm-1": [271, 307, 355, 370, 379, 432, 446, 505, 512], "permittivity_that_each_adds": [0.08, 0.29, 0.12, 0.2, 1.26, 1.48, 1.45, 0.21, 0.53], "other_optical_frequencies_cm-1": [292, 355, 417, 458, 461, 536], "highest_polar_longitudinal_frequency_cm-1": 702}, "structure": {"cell": {"a": 2.973, "b": 4.262, "c": 9.061}, "sites": [["Mg", "4i", 0, 0, 0.3336], ["V", "2a", 0, 0, 0], ["O", "2d", 0.5, 0, 0.5], ["O", "4j", 0.5, 0, 0.1734]], "relaxed_in": "r²SCAN+U (U = 1 eV on V)", "starting_structure": "a calculated one from the Open Quantum Materials Database"}, "ground_state": {"method": "r²SCAN+U", "program": "dft", "energy_above_hull_meV_per_atom": 5, "magnetic_order": "antiferromagnetic"}, "notes_on_the_results": {"notes": ["Of the 5.62 that the ions add to the mean permittivity, 1.48 comes from the vibration at 432 cm⁻¹ (kinetic energy 70% O, 19% Mg and 10% V), 1.45 from that at 446 cm⁻¹ (71% O, 15% Mg and 14% V) and 1.26 from that at 379 cm⁻¹ (74% O and 22% Mg). The lowest vibration that adds 0.1 or more is at 307 cm⁻¹ (45% Mg, 43% V and 12% O), and adds 0.29. The polar vibrations' mean frequency, weighted by what each adds and taken over inverse squares, is 414 cm⁻¹.", "The lowest optical vibration's kinetic energy is 52% V and 42% Mg, and the highest one's 100% O.", "The structure's symmetry forbids piezoelectricity.", "For comparison, the crystal was relaxed again and calculated wholly in PBEsol, with a U of 2.4 eV on V. Its volume there is 0.1% smaller. Its gap on the k-mesh is then 2.06 eV. That gives a mean electronic permittivity of 4.13 and a static one of 9.94, with the lowest vibration at 265 cm⁻¹. That relaxation, and any run in PBEsol with phonons or Berry phases, count in this record's times, but not in its values.", "The remaining notes are on the crystal's structure and ground state.", "The lowest calculated mixture of competing phases rests on the fitted energy of V, with which that metal's compounds are usually off by 0.1 eV for each of its atoms, and seldom by over 0.3. Alloys and other metal-rich compounds of V are left out in r²SCAN+U, and one of them might lower the mixture."]}, "run_times": {"this_property": ["r²SCAN+U finite-difference Γ-point phonons with their ground state (12 atoms, 135 k-points, spin-polarised): 72 s on 16 vCPUs (AMD EPYC).", "r²SCAN+U single point with Berry-phase polarisation, 11 runs (12 atoms, 6×6×6 k-mesh, spin-polarised): 7 to 20 s each on 16 vCPUs (AMD EPYC), summing to 2.9 min.", "HSE06 single point (12 atoms, 36 k-points, spin-polarised): 13 s on 16 vCPUs (AMD EPYC).", "HSE06 DFPT permittivity and Born charges with their ground state (12 atoms, 36 k-points, further k-points of its own for the field's response, spin-polarised): 2.0 min on 16 vCPUs (AMD EPYC).", "PBEsol+U single point, 2 runs (12 atoms, spin-polarised): 8 s (100 k-points) and 18 s (7×7×7 k-mesh) on 4 vCPUs (AMD EPYC).", "PBEsol+U relaxation (12 atoms, 100 k-points, spin-polarised, 5 steps): 5 s on 16 vCPUs (AMD EPYC).", "PBEsol+U single point with band energies (12 atoms, 7×7×7 k-mesh, bands at 151 k-points, spin-polarised): 13 s on 16 vCPUs (AMD EPYC).", "PBEsol+U single point with band energies (12 atoms, 7×7×7 k-mesh, bands at 10 k-points, spin-polarised): 16 s on 4 vCPUs (AMD EPYC).", "PBEsol+U DFPT Γ-point phonons, permittivity and Born charges with their ground state (12 atoms, 135 k-points, further k-points of its own for the field's response, spin-polarised): 52 s on 16 vCPUs (AMD EPYC).", "Together these used 2.0 vCPU-hours."]}}